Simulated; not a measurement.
{"formula": "Zr4Co2AsP", "space_group": "Pm", "property": "electric field gradients and quadrupole couplings", "method": {"name": "r²SCAN", "program": "dft", "known_error": "In our tests on 74 crystals, none a known magnet or with a U, 83 quadrupole couplings lay typically 10% from the measured ones, but small ones can be far off, and in four salts with nearly degenerate d orbitals Fe's Mössbauer splittings were mostly 1.6 to 3 times too large."}, "notes": ["The gradients are for atoms at rest. Vzz is the tensor's principal value of largest size. A coupling is the size of eQVzz/h, for the isotope's tabulated quadrupole moment Q (Stone, IAEA, INDC(NDS)-0833, 2021). A site's number counts its element's sites in the structure's order.", "The gradients are those of the magnetic state, whose order, uneven filling of the orbitals or slight distortion can give a site a gradient or an asymmetry that the structure's symmetry forbids. Where it makes a site's atoms differ, the largest is given. An NQR line leaves out the hyperfine field of that order, which would split it.", "The remaining notes are on the crystal's structure and ground state.", "r²SCAN puts the magnetic metals Cr, Fe and Co too low in energy beside many of their compounds, so one that has been made can seem unstable, most of all where that element is among its competing phases.", "r²SCAN can give a metal moments that are too large, or that the real one lacks, and can choose the wrong order."], "caution": "Some of these results are doubtful; see the notes after them.", "structure": {"cell": {"a": 5.295, "b": 3.67, "c": 7.532, "beta": 109.87}, "sites": [["Zr", "1a", 0, 0, 0], ["Zr", "1a", 0.4805, 0, 0.4915], ["Zr", "1b", 0.0789, 0.5, 0.656], ["Zr", "1b", 0.5432, 0.5, 0.1245], ["Co", "1a", 0.4184, 0, 0.8546], ["Co", "1b", 0.1504, 0.5, 0.2745], ["As", "1a", 0.9112, 0, 0.3579], ["P", "1b", 0.6378, 0.5, 0.7789]], "relaxed_in": "r²SCAN", "starting_structure": "a calculated one from the Open Quantum Materials Database"}, "values": {"sites": {"Zr1": {"Vzz_1e21_V_per_m2": -3.92, "asymmetry": 0.4, "isotope": "91Zr", "quadrupole_coupling_size_MHz": 16.7, "highest_NQR_line_MHz": 4.86}, "Zr2": {"Vzz_1e21_V_per_m2": 3.19, "asymmetry": 0.06, "isotope": "91Zr", "quadrupole_coupling_size_MHz": 13.6, "highest_NQR_line_MHz": 4.07}, "Zr3": {"Vzz_1e21_V_per_m2": -2.1, "asymmetry": 0.92, "isotope": "91Zr", "quadrupole_coupling_size_MHz": 8.95, "highest_NQR_line_MHz": 2.4}, "Zr4": {"Vzz_1e21_V_per_m2": -4.48, "asymmetry": 0.05, "isotope": "91Zr", "quadrupole_coupling_size_MHz": 19.1, "highest_NQR_line_MHz": 5.72}, "Co1": {"Vzz_1e21_V_per_m2": 2.04, "asymmetry": 0.5, "isotope": "59Co", "quadrupole_coupling_size_MHz": 20.7, "highest_NQR_line_MHz": 4.33}, "Co2": {"Vzz_1e21_V_per_m2": 2.27, "asymmetry": 0.44, "isotope": "59Co", "quadrupole_coupling_size_MHz": 23.1, "highest_NQR_line_MHz": 4.85}, "As": {"Vzz_1e21_V_per_m2": 1.25, "asymmetry": 0.6, "Vzz_axis": "at 56° to its shortest bond (to Co)", "isotope": "75As", "quadrupole_coupling_size_MHz": 9.43, "highest_NQR_line_MHz": 4.99}, "P": {"Vzz_1e21_V_per_m2": 0.4, "asymmetry": 0.51}}}, "ground_state": {"method": "r²SCAN", "program": "dft", "energy_above_hull_meV_per_atom": 25, "magnetic_order": "antiferromagnetic"}, "notes_on_the_results": {"notes": ["By Löwdin's projections, As's p orbital along the axis of Vzz holds 1.32 electrons, and the two across it 1.32 each on average. These counts move charge from anions to cations, so they compare only between sites with like neighbours, and to about 0.03 electron. In our tests an imbalance of under 0.2 electron followed the gradient poorly.", "At Zr1, Zr2, Zr3, Zr4, Co1, Co2 and P, a coarser mesh of k-points may change the gradient by up to a quarter, or by 0.04 × 10²¹ V/m² where it is small.", "Where the asymmetry is near 1, Vzz's sign and axis say little."]}, "run_times": {"this_property": ["r²SCAN single point with electric field gradients, 2 runs (16 atoms, spin-polarised): 2.6 min (336 k-points) and 5.0 min (720 k-points) on 16 vCPUs (AMD EPYC).", "r²SCAN single point (16 atoms, 336 k-points, spin-polarised): 3.5 min on 16 vCPUs (AMD EPYC).", "Together these used 3.0 vCPU-hours."]}}